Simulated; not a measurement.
{"formula": "La4Ni3O10", "space_group": "Cmce", "property": "a calculation that gave no result", "of": "relaxed structure and ground state", "method": {"name": "rVV10", "program": "VASP 6.6.1", "in_general": "The crystal is relaxed with density functional theory in VASP, a plane-wave PAW code, using rVV10, a nonlocal van der Waals functional, with spin. DFT starts from a learned potential's guess (PET-MAD or PET-OMat) where that lies near the starting structure, and from the starting structure too where the guess goes far. A few collinear magnetic orders are tried wherever a moment survives, and the relaxation keeps the starting symmetry unless such an order lowers it. All this is at 0 K, for perfectly ordered crystals, without zero-point energy, spin–orbit coupling or a Hubbard U. VASP gives the energies, forces and stresses, and our own optimiser moves the atoms and the cell, with the stress corrected for the finite cutoff."}, "notes": ["Its times may leave out other runs that it had begun."], "structure": {"relaxed_in": null, "starting_structure": "a measured one from the Crystallography Open Database", "before_relaxation": {"space_group": "Cmce", "cell": {"a": 5.413, "b": 27.96, "c": 5.462}, "sites": [["La", "8f", 0, 0.0674, 0.4985], ["La", "8f", 0, 0.1997, 0.4908], ["Ni", "4a", 0, 0, 0], ["Ni", "8f", 0, 0.138, 0.9963], ["O", "8e", 0.25, 0.0057, 0.25], ["O", "8e", 0.25, 0.1338, 0.25], ["O", "8e", 0.25, 0.3549, 0.25], ["O", "8f", 0, 0.0689, 0.9553], ["O", "8f", 0, 0.2147, 0.0301]]}}, "notes_on_the_results": {"notes": ["It was stopped before it finished."]}, "run_times": {"this_calculation": ["The learned potential PET-OMat, first guess at the structure, which DFT may not use (34 atoms): 14 s on 4 vCPUs (AMD EPYC).", "VASP, rVV10 single point, 51 runs: from 8.3 min (34 atoms, 20 k-points, spin-polarised, light settings) to 9.8 h (68 atoms, 30 k-points, spin-polarised, light settings) on 32 vCPUs, summing to 92 h.", "The learned potential PET-OMat, finite-difference Hessian to precondition DFT's relaxation, 9 runs: from 9 s (34 atoms) to 22 s (68 atoms) on 4 vCPUs, summing to 2.3 min.", "VASP, rVV10 relaxation, 8 runs (34 atoms, spin-polarised): from 51 min (60 k-points, 4 steps) to 5.2 h (60 k-points, 5 steps) on 32 vCPUs, summing to 26 h.", "VASP, rVV10 single point, unfinished (68 atoms, 24 k-points, spin-polarised, light settings): 10 h on 32 vCPUs (Intel Xeon).", "Together these used 4089 vCPU-hours."]}}